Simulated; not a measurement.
{"series": "decomposition of an adsorbed fragment, as the reaction changes (crystal: Si; face: (001)-2×1; cover of the other sites: none; site: neighbouring atoms of two dimers in one row; other atom's group: Cl)", "what_changes": "the reaction", "about": "These values are gathered from the members' own records, and the series may have further members that aren't given here. A pair of members is compared in the methods that have both. The methods disagree on it if two put it in opposite orders, each by more than any stated margin, and it's otherwise too close to tell if one is within that margin. Signs are counted likewise. A percentage is null where the mean size is within the margin. Agreement between methods doesn't show that they're right.", "quantities": [{"quantity": "the barrier from the lowest earlier minimum on the surface to the saddle, in eV", "methods_and_checks": ["Plane-wave PAW DFT on slabs in VASP 6.6.1, with no zero-point terms. A learned potential proposed the structures, r²SCAN+rVV10 converged them, and any other method is a single point on those. This sort of step missed our check against measurements. Against a barrier that we estimated from the measured lifetime of SiH₃ on Si(001) and an assumed prefactor, with zero-point terms added and the lowest of our mechanisms, r²SCAN+rVV10 was 0.34 eV too low (36% of its size). On the same structures the error was 0.34 eV (37%) in HSE06-D3(BJ), 0.53 eV (56%) in rev-vdW-DF2, 0.40 eV (43%) in RPBE. These checks, and any counts of repeated searches, are from calculations in our DFT code, another code. On our DFT code's structures for 81 cases, VASP's barriers and energies differed from that code's by a mean 0.016 eV in r²SCAN+rVV10 (1.4% of their mean size), by 0.009 eV or less in HSE06-D3(BJ) and RPBE (under 1%), and by 0.031 eV in rev-vdW-DF2 (3%). In the 38 quickest of 64 cases that were repeated whole, r²SCAN+rVV10's values differed by a median 0.013 eV (1%). But three of those searches ended with another path or site, and had values up to fourfold, or 1.5 eV, apart. RPBE has no dispersion term, so can put a state that dispersion binds, as it does a large adsorbed molecule, far too high. The methods' agreement is therefore also counted without it."], "members": [{"member": "AlCl₂* → AlCl* + Cl*, at neighbouring atoms of two dimers in one row (Si–AlCl₂ and Si–Cl)", "note": "Its own record lists a doubt.", "r²SCAN+rVV10": 0.12, "HSE06-D3(BJ)": 0.17, "rev-vdW-DF2": 0.21, "RPBE": 0.14}, {"member": "GeCl₃* → GeCl₂* + Cl*, at neighbouring atoms of two dimers in one row (Si–GeCl₃ and Si–Cl)", "note": "No path was found."}, {"member": "PCl₂* → PCl* + Cl*, at neighbouring atoms of two dimers in one row (Si–PCl₂ and Si–Cl)", "note": "Its own record lists a doubt.", "r²SCAN+rVV10": 0.27, "HSE06-D3(BJ)": 0.35, "rev-vdW-DF2": 0.2, "RPBE": 0.19}, {"member": "SiCl₃* → SiCl₂* + Cl*, at neighbouring atoms of two dimers in one row (Si–SiCl₃ and Si–Cl)", "note": "No path was found."}, {"member": "SnCl₃* → SnCl₂* + Cl*, at neighbouring atoms of two dimers in one row (Si–SnCl₃ and Si–Cl)", "note": "Its value was withheld."}], "agreement": {"margin": 0.03, "all methods but RPBE": {"on_each_member's_sign": {"agree": 2, "disagree": 0}, "on_each_pair's_order": {"agree": 0, "disagree": 0, "too_close_to_tell": 1}}, "all methods": {"on_each_member's_sign": {"agree": 2, "disagree": 0}, "on_each_pair's_order": {"agree": 0, "disagree": 0, "too_close_to_tell": 1}}, "HSE06-D3(BJ) against r²SCAN+rVV10": {"on_each_member's_sign": {"agree": 2, "disagree": 0}, "on_each_pair's_order": {"agree": 1, "disagree": 0}, "mean_difference": 0.065, "mean_absolute_difference_as_percent_of_the_mean_size": 33.3, "mean_absolute_difference_in_changes_between_members_as_percent_of_their_mean_size": 20.0}, "rev-vdW-DF2 against r²SCAN+rVV10": {"on_each_member's_sign": {"agree": 2, "disagree": 0}, "on_each_pair's_order": {"agree": 0, "disagree": 0, "too_close_to_tell": 1}, "mean_difference": 0.01, "mean_absolute_difference_as_percent_of_the_mean_size": 41.0, "mean_absolute_difference_in_changes_between_members_as_percent_of_their_mean_size": 106.7}, "RPBE against r²SCAN+rVV10": {"on_each_member's_sign": {"agree": 2, "disagree": 0}, "on_each_pair's_order": {"agree": 1, "disagree": 0}, "mean_difference": -0.03, "mean_absolute_difference_as_percent_of_the_mean_size": 25.6, "mean_absolute_difference_in_changes_between_members_as_percent_of_their_mean_size": 66.7}}}, {"quantity": "the largest rise on the whole way from the reactants to the products, any desorption included, in eV", "methods_and_checks": ["Plane-wave PAW DFT on slabs in VASP 6.6.1, with no zero-point terms. A learned potential proposed the structures, r²SCAN+rVV10 converged them, and any other method is a single point on those. This sort of step missed our check against measurements. Against a barrier that we estimated from the measured lifetime of SiH₃ on Si(001) and an assumed prefactor, with zero-point terms added and the lowest of our mechanisms, r²SCAN+rVV10 was 0.34 eV too low (36% of its size). On the same structures the error was 0.34 eV (37%) in HSE06-D3(BJ), 0.53 eV (56%) in rev-vdW-DF2, 0.40 eV (43%) in RPBE. These checks, and any counts of repeated searches, are from calculations in our DFT code, another code. On our DFT code's structures for 81 cases, VASP's barriers and energies differed from that code's by a mean 0.016 eV in r²SCAN+rVV10 (1.4% of their mean size), by 0.009 eV or less in HSE06-D3(BJ) and RPBE (under 1%), and by 0.031 eV in rev-vdW-DF2 (3%). In the 38 quickest of 64 cases that were repeated whole, r²SCAN+rVV10's values differed by a median 0.013 eV (1%). But three of those searches ended with another path or site, and had values up to fourfold, or 1.5 eV, apart. RPBE has no dispersion term, so can put a state that dispersion binds, as it does a large adsorbed molecule, far too high. The methods' agreement is therefore also counted without it."], "members": [{"member": "AlCl₂* → AlCl* + Cl*, at neighbouring atoms of two dimers in one row (Si–AlCl₂ and Si–Cl)", "note": "Its own record lists a doubt.", "r²SCAN+rVV10": 0.4, "HSE06-D3(BJ)": 0.52, "rev-vdW-DF2": 0.46, "RPBE": 0.37}, {"member": "GeCl₃* → GeCl₂* + Cl*, at neighbouring atoms of two dimers in one row (Si–GeCl₃ and Si–Cl)", "note": "No path was found."}, {"member": "PCl₂* → PCl* + Cl*, at neighbouring atoms of two dimers in one row (Si–PCl₂ and Si–Cl)", "note": "Its own record lists a doubt.", "r²SCAN+rVV10": 0.27, "HSE06-D3(BJ)": 0.35, "rev-vdW-DF2": 0.2, "RPBE": 0.19}, {"member": "SiCl₃* → SiCl₂* + Cl*, at neighbouring atoms of two dimers in one row (Si–SiCl₃ and Si–Cl)", "note": "No path was found."}, {"member": "SnCl₃* → SnCl₂* + Cl*, at neighbouring atoms of two dimers in one row (Si–SnCl₃ and Si–Cl)", "note": "Its value was withheld."}], "agreement": {"margin": 0.03, "all methods but RPBE": {"on_each_member's_sign": {"agree": 2, "disagree": 0}, "on_each_pair's_order": {"agree": 1, "disagree": 0}}, "all methods": {"on_each_member's_sign": {"agree": 2, "disagree": 0}, "on_each_pair's_order": {"agree": 1, "disagree": 0}}, "HSE06-D3(BJ) against r²SCAN+rVV10": {"on_each_member's_sign": {"agree": 2, "disagree": 0}, "on_each_pair's_order": {"agree": 1, "disagree": 0}, "mean_difference": 0.1, "mean_absolute_difference_as_percent_of_the_mean_size": 29.9, "mean_absolute_difference_in_changes_between_members_as_percent_of_their_mean_size": 30.8}, "rev-vdW-DF2 against r²SCAN+rVV10": {"on_each_member's_sign": {"agree": 2, "disagree": 0}, "on_each_pair's_order": {"agree": 1, "disagree": 0}, "mean_difference": -0.005, "mean_absolute_difference_as_percent_of_the_mean_size": 19.4, "mean_absolute_difference_in_changes_between_members_as_percent_of_their_mean_size": 100.0}, "RPBE against r²SCAN+rVV10": {"on_each_member's_sign": {"agree": 2, "disagree": 0}, "on_each_pair's_order": {"agree": 1, "disagree": 0}, "mean_difference": -0.055, "mean_absolute_difference_as_percent_of_the_mean_size": 16.4, "mean_absolute_difference_in_changes_between_members_as_percent_of_their_mean_size": 38.5}}}, {"quantity": "the reaction energy, in eV", "methods_and_checks": ["Plane-wave PAW DFT on slabs in VASP 6.6.1, with no zero-point terms. A learned potential proposed the structures, r²SCAN+rVV10 converged them, and any other method is a single point on those. This sort of step missed our check against measurements. Against a barrier that we estimated from the measured lifetime of SiH₃ on Si(001) and an assumed prefactor, with zero-point terms added and the lowest of our mechanisms, r²SCAN+rVV10 was 0.34 eV too low (36% of its size). On the same structures the error was 0.34 eV (37%) in HSE06-D3(BJ), 0.53 eV (56%) in rev-vdW-DF2, 0.40 eV (43%) in RPBE. These checks, and any counts of repeated searches, are from calculations in our DFT code, another code. On our DFT code's structures for 81 cases, VASP's barriers and energies differed from that code's by a mean 0.016 eV in r²SCAN+rVV10 (1.4% of their mean size), by 0.009 eV or less in HSE06-D3(BJ) and RPBE (under 1%), and by 0.031 eV in rev-vdW-DF2 (3%). In the 38 quickest of 64 cases that were repeated whole, r²SCAN+rVV10's values differed by a median 0.013 eV (1%). But three of those searches ended with another path or site, and had values up to fourfold, or 1.5 eV, apart. RPBE has no dispersion term, so can put a state that dispersion binds, as it does a large adsorbed molecule, far too high. The methods' agreement is therefore also counted without it."], "members": [{"member": "AlCl₂* → AlCl* + Cl*, at neighbouring atoms of two dimers in one row (Si–AlCl₂ and Si–Cl)", "note": "Its own record lists a doubt.", "r²SCAN+rVV10": -0.39, "HSE06-D3(BJ)": -0.36, "rev-vdW-DF2": -0.09, "RPBE": -0.15}, {"member": "GeCl₃* → GeCl₂* + Cl*, at neighbouring atoms of two dimers in one row (Si–GeCl₃ and Si–Cl)", "note": "Its own record lists a doubt.", "r²SCAN+rVV10": -1.09, "HSE06-D3(BJ)": -1.06, "rev-vdW-DF2": -0.91, "RPBE": -0.98}, {"member": "PCl₂* → PCl* + Cl*, at neighbouring atoms of two dimers in one row (Si–PCl₂ and Si–Cl)", "note": "Its own record lists a doubt.", "r²SCAN+rVV10": -1.61, "HSE06-D3(BJ)": -1.55, "rev-vdW-DF2": -1.54, "RPBE": -1.67}, {"member": "SiCl₃* → SiCl₂* + Cl*, at neighbouring atoms of two dimers in one row (Si–SiCl₃ and Si–Cl)", "r²SCAN+rVV10": -0.78, "HSE06-D3(BJ)": -0.74, "rev-vdW-DF2": -0.68, "RPBE": -0.69}, {"member": "SnCl₃* → SnCl₂* + Cl*, at neighbouring atoms of two dimers in one row (Si–SnCl₃ and Si–Cl)", "note": "Its value was withheld."}], "agreement": {"margin": 0.03, "all methods but RPBE": {"on_each_member's_sign": {"agree": 4, "disagree": 0}, "on_each_pair's_order": {"agree": 6, "disagree": 0}}, "all methods": {"on_each_member's_sign": {"agree": 4, "disagree": 0}, "on_each_pair's_order": {"agree": 6, "disagree": 0}}, "HSE06-D3(BJ) against r²SCAN+rVV10": {"on_each_member's_sign": {"agree": 4, "disagree": 0}, "on_each_pair's_order": {"agree": 6, "disagree": 0}, "mean_difference": 0.04, "mean_absolute_difference_as_percent_of_the_mean_size": 4.1, "mean_absolute_difference_in_changes_between_members_as_percent_of_their_mean_size": 2.5}, "rev-vdW-DF2 against r²SCAN+rVV10": {"on_each_member's_sign": {"agree": 4, "disagree": 0}, "on_each_pair's_order": {"agree": 6, "disagree": 0}, "mean_difference": 0.163, "mean_absolute_difference_as_percent_of_the_mean_size": 16.8, "mean_absolute_difference_in_changes_between_members_as_percent_of_their_mean_size": 19.4}, "RPBE against r²SCAN+rVV10": {"on_each_member's_sign": {"agree": 4, "disagree": 0}, "on_each_pair's_order": {"agree": 6, "disagree": 0}, "mean_difference": 0.095, "mean_absolute_difference_as_percent_of_the_mean_size": 12.9, "mean_absolute_difference_in_changes_between_members_as_percent_of_their_mean_size": 23.2}}}]}